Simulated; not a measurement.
{"formula": "CsKRhF6", "space_group": "P312", "property": "effective masses", "method": {"name": "r²SCAN without spin–orbit coupling or phonons, as the bare bands' conductivity masses, averaged over each edge's carriers at 300 K", "program": "The DFT code and BoltzTraP2 26.3.1"}, "notes": ["A carrier's mass is the harmonic mean over directions.", "The distance to the next band is the least at one k-point, among the states within 0.1 eV of the edge.", "A density-of-states mass is that of one band with both spins which would hold as many carriers.", "The moments are held in their order, which a real crystal may have lost at 300 K. Another order, even of nearly the same energy, can halve or double a heavy mass.", "Values are capped at 50 mₑ. A heavier mass is only rough, and the interpolation's noise can make it far too light.", "The remaining notes are on the crystal's structure and ground state.", "r²SCAN can choose the wrong magnetic order, or give one to a crystal that really has none."], "caution": "Some of these results are doubtful; see the notes after them.", "structure": {"cell": {"a": 6.256, "c": 5.872}, "sites": [["Cs", "1a", 0, 0, 0], ["K", "1d", "1/3", "2/3", 0.5], ["Rh", "1f", "2/3", "1/3", 0.5], ["F", "6l", 0.4157, 0.081, 0.6878]], "relaxed_in": "r²SCAN", "starting_structure": "a calculated one from the Alexandria database"}, "values": {"electron_mass_mₑ": 28, "electron_masses_by_direction_mₑ": {"in the ab plane": 33, "along c": 21}, "electron_density_of_states_mass_mₑ": 8.5, "effective_density_of_conduction_states_at_300_K_per_cm3": 6.2e+20, "conduction_bottom_at": "Γ", "distance_to_the_next_conduction_band_of_its_spin_eV": 2.52, "distance_to_the_conduction_bottom_of_the_other_spin_eV": 2.33, "hole_mass_mₑ": "over 50", "hole_masses_by_direction_mₑ": {"in the ab plane": "over 50", "along c": "over 50"}, "hole_density_of_states_mass_mₑ": 23, "effective_density_of_valence_states_at_300_K_per_cm3": 2.8e+21, "valence_top_at": "M", "distance_to_the_next_valence_band_of_its_spin_eV": 0.0, "distance_to_the_valence_top_of_the_other_spin_eV": 0.34}, "ground_state": {"method": "r²SCAN", "program": "dft", "energy_above_hull_meV_per_atom": 54, "magnetic_order": "ferromagnetic", "kind_of_order_is_decided_in_this_method": false}, "notes_on_the_results": {"notes": ["Holes, whose edge lies at M: 110 mₑ in the ab plane and 51 along c, with a harmonic mean of 81. Their density-of-states mass, that of one band with both spins which would hold as many carriers as all their valleys do, is 23.2 mₑ. At the edge's own wavevector, the next band of its spin lies 0.08 eV lower. Among the states within 0.1 eV of the edge, that vertical distance falls to zero. The other spin's edge lies about 0.34 eV lower.", "The gap of these bands, 0.51 eV, is well under HSE06's, 2.37, so their edges may be other states than the real ones, or have other shapes.", "The remaining notes are on the crystal's structure and ground state.", "The magnetic order is undecided, since the lowest states are too close to rank with confidence.", "The gap depends on the order: in r²SCAN and on the same k-points, another state, with opposed spins and no net moment, has a gap that is 0.07 eV wider.", "Without a U, the gap in r²SCAN of a compound with moments on an open d shell can be several times too narrow.", "The ground state leaves out spin–orbit coupling, which is strong on Rh, and can change or remove the moments, and with them the order and any gap."], "on_the_method": {"known_error": "We have no test on magnets or on bands as narrow as its electrons' and holes', whose masses depend strongly on the functional, and whose real carriers often hop as small polarons."}}, "run_times": {"this_property": ["r²SCAN single point with band energies, 4 runs (9 atoms, 288 k-points, spin-polarised): from 13 s (bands at 44 k-points) to 49 s (bands at 320 k-points) on 16 vCPUs (Intel Xeon), summing to 2.2 min.", "BoltzTraP2, band interpolation and Boltzmann transport (9 atoms, 5 bands, 47 irreducible k-points): 4 s on 4 vCPUs (AMD EPYC).", "Together these used 36 vCPU-minutes."]}}